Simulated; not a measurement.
{"formula": "UMoB4", "space_group": "Pbam", "property": "electric field gradients and quadrupole couplings", "method": {"name": "r²SCAN", "program": "dft", "known_error": "In our tests on 74 crystals, none a known magnet or with a U, 83 quadrupole couplings lay typically 10% from the measured ones, but small ones can be far off, and in four salts with nearly degenerate d orbitals Fe's Mössbauer splittings were mostly 1.6 to 3 times too large."}, "notes": ["The gradients are for atoms at rest. Vzz is the tensor's principal value of largest size. A coupling is the size of eQVzz/h, for the isotope's tabulated quadrupole moment Q (Stone, IAEA, INDC(NDS)-0833, 2021). A site's number counts its element's sites in the structure's order.", "Spin–orbit coupling is left out, which can move the gradients at and beside U. In our tests it moved some heavy elements' by next to nothing, and Bi's in Bi₂Se₃ by over half.", "The gradients are those of the magnetic state, whose order, uneven filling of the orbitals or slight distortion can give a site a gradient or an asymmetry that the structure's symmetry forbids. Where it makes a site's atoms differ, the largest is given. An NQR line leaves out the hyperfine field of that order, which would split it.", "The remaining notes are on the crystal's structure and ground state.", "A partly filled 5f shell has several states in r²SCAN, and a calculation can end in one that is up to 0.1 eV per atom above the lowest, with another gap and another ranking of the magnetic orders. In our tests, r²SCAN's volumes for metals with moments on uranium ran from 4% too small to 7% too large.", "DFT can miss strong correlation in the 5f bands of uranium, so the real states at the Fermi level may be quite different.", "r²SCAN can give a metal moments that are too large, or that the real one lacks, and can choose the wrong order."], "caution": "Some of these results are doubtful; see the notes after them.", "structure": {"cell": {"a": 5.945, "b": 11.544, "c": 3.692}, "sites": [["U", "4g", 0.1275, 0.1501, 0], ["Mo", "4g", 0.1355, 0.4101, 0], ["B", "4h", 0.0251, 0.6928, 0.5], ["B", "4h", 0.1149, 0.5469, 0.5], ["B", "4h", 0.1333, 0.9674, 0.5], ["B", "4h", 0.2122, 0.8125, 0.5]], "relaxed_in": "r²SCAN", "starting_structure": "a calculated one from the Materials Project"}, "values": {"sites": {"U": {"Vzz_1e21_V_per_m2": null}, "Mo": {"Vzz_1e21_V_per_m2": 2.43, "asymmetry": 0.88, "isotope": "95Mo", "quadrupole_coupling_size_MHz": 1.3, "highest_NQR_line_MHz": 0.349}, "B1": {"Vzz_1e21_V_per_m2": -0.41, "asymmetry": 0.38, "Vzz_axis": "at 34° to its shortest bond (to B)", "isotope": "11B", "quadrupole_coupling_size_MHz": 0.401, "highest_NQR_line_MHz": 0.205}, "B2": {"Vzz_1e21_V_per_m2": 0.43, "asymmetry": 0.25, "Vzz_axis": "along c", "isotope": "11B", "quadrupole_coupling_size_MHz": 0.425, "highest_NQR_line_MHz": 0.215}, "B3": {"Vzz_1e21_V_per_m2": -0.46, "asymmetry": 0.13, "Vzz_axis": "at 20° to its shortest bond (to B)", "isotope": "11B", "quadrupole_coupling_size_MHz": 0.449, "highest_NQR_line_MHz": 0.225}, "B4": {"Vzz_1e21_V_per_m2": 0.53, "asymmetry": 0.14, "Vzz_axis": "at 89° to its shortest bond (to B)", "isotope": "11B", "quadrupole_coupling_size_MHz": 0.518, "highest_NQR_line_MHz": 0.26}}}, "ground_state": {"method": "r²SCAN", "program": "dft", "energy_above_hull_meV_per_atom": 5, "magnetic_order": "antiferromagnetic"}, "notes_on_the_results": {"notes": ["In 10²¹ V/m², Vzz comes out as −7.94 (asymmetry 0.03) at U. That isn't given as a value, since the f shell may be partly filled, and this calculation can't be relied on for which of its orbitals are filled.", "By Löwdin's projections, B2's p orbital along the axis of Vzz holds 0.86 electrons, and the two across it 0.84 each on average; B3's p orbital along the axis of Vzz holds 0.85 electrons, and the two across it 0.82 each on average; B4's p orbital along the axis of Vzz holds 0.77 electrons, and the two across it 0.86 each on average. These counts move charge from anions to cations, so they compare only between sites with like neighbours, and to about 0.03 electron. In our tests an imbalance of under 0.2 electron followed the gradient poorly.", "At Mo, a coarser mesh of k-points may change the gradient by up to a quarter, or by 0.04 × 10²¹ V/m² where it is small.", "Where the asymmetry is near 1, Vzz's sign and axis say little.", "The remaining notes are on the crystal's structure and ground state.", "The ground state's moments on uranium are the spins alone, without the orbital moments that spin–orbit coupling brings. The real moments on uranium, and their order, may be quite different, and in many such metals they vanish."]}, "run_times": {"this_property": ["r²SCAN single point with electric field gradients, 2 runs (48 atoms, spin-polarised): 74 s (108 k-points) and 3.0 min (210 k-points) on 16 vCPUs (AMD EPYC).", "r²SCAN single point (48 atoms, 180 k-points, spin-polarised): 2.6 min on 16 vCPUs (AMD EPYC).", "Together these used 1.8 vCPU-hours."]}}